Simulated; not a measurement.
{"formula": "K3P6N11", "space_group": "P4_132", "property": "effective masses", "method": {"name": "r²SCAN without spin–orbit coupling or phonons, as the bare bands' conductivity masses, averaged over each edge's carriers at 300 K", "program": "The DFT code and BoltzTraP2 26.3.1", "known_error": "In our tests against HSE06 with spin–orbit coupling, r²SCAN's mean masses were 8% off for the electrons of 12 semiconductors and 13% off for the holes of nine, which were mostly too light."}, "notes": ["The distance to the next band is the least at one k-point, among the states within 0.1 eV of the edge.", "A density-of-states mass gives the effective density of states at 300 K, and can lie under the conductivity mass where a band isn't parabolic.", "The remaining notes are on the crystal's structure and ground state.", "The gap in r²SCAN is typically 20 to 30% too narrow, by our tests."], "values": {"electron_mass_mₑ": 0.68, "electron_density_of_states_mass_mₑ": 0.66, "effective_density_of_conduction_states_at_300_K_per_cm3": 1.4e+19, "conduction_bottom_at": "Γ", "distance_to_the_next_conduction_band_eV": 0.5, "hole_mass_mₑ": 2.0, "hole_density_of_states_mass_mₑ": 1.8, "effective_density_of_valence_states_at_300_K_per_cm3": 6e+19, "valence_top_at": "Γ", "distance_to_the_next_valence_band_eV": 0.18}, "structure": {"cell": {"a": 10.409}, "sites": [["K", "4a", 0.375, 0.375, 0.375], ["K", "8c", 0.7506, 0.7506, 0.7506], ["P", "24e", 0.0334, 0.8221, 0.5516], ["N", "8c", 0.2037, 0.2037, 0.2037], ["N", "12d", 0.125, 0.1976, 0.4476], ["N", "24e", 0.0139, 0.3556, 0.2791]], "relaxed_in": "r²SCAN", "starting_structure": "a calculated one from the Materials Project"}, "ground_state": {"method": "r²SCAN", "program": "dft", "energy_above_hull_meV_per_atom": 0, "magnetic_order": "none"}, "run_times": {"this_property": ["r²SCAN single point with band energies, 6 runs (80 atoms, 3×3×3 k-mesh): from 17 s (bands at 3 k-points) to 6.6 min (bands at 320 k-points) on 16 vCPUs (AMD EPYC), summing to 15 min.", "BoltzTraP2, band interpolation and Boltzmann transport (80 atoms, 9 bands, 70 irreducible k-points): 3 s on 4 vCPUs (AMD EPYC).", "Together these used 3.9 vCPU-hours."]}}